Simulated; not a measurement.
{"formula": "SrPt3Bi3", "space_group": "P6_3/m", "property": "Bader charges", "method": {"name": "r²SCAN+rVV10, with Bader's analysis of the density", "program": "our DFT code", "known_error": "In our tests on over 100 crystals, our DFT code's and VASP's mean charges of an element differed by 0.01 e in the median, and by about 0.3 e at most, in perchlorates, where our DFT code's match a calculation with all the electrons."}, "notes": ["A Bader charge is not an oxidation state: in a salt it's usually smaller, and in an alloy it also counts how the atoms share the space.", "Our own script averages the atoms' charges, and gives any maximum of the density on a bond between two like atoms of a non-metal or metalloid to those atoms.", "Electrons between the atoms, as in an electride, count as an atom's unless the density has a maximum there.", "The values leave out spin–orbit coupling."], "values": {"mean_charges_e": {"Sr": 1.44, "Pt": -0.93, "Bi": 0.45}, "mean_basin_volumes_Å3": {"Sr": 18.0, "Pt": 24.8, "Bi": 28.2}}, "structure": {"cell": {"a": 9.324, "c": 4.705}, "sites": [["Sr", "2c", "1/3", "2/3", 0.25], ["Pt", "6h", 0.4495, 0.0546, 0.25], ["Bi", "6h", 0.3045, 0.2584, 0.25]], "relaxed_in": "r²SCAN+rVV10", "starting_structure": "a calculated one from the Alexandria database"}, "ground_state": {"method": "r²SCAN+rVV10", "program": "our DFT code", "energy_above_hull_meV_per_atom": 68, "magnetic_order": "none"}, "run_times": {"this_property": ["Our DFT code, r²SCAN+rVV10 single point with Bader charges (14 atoms, 297 k-points): 11 s on 16 vCPUs (AMD EPYC)."]}}